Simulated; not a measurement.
{"material": "amorphous SiO₂/largely crystalline HfO₂ with an oxide layer of 75% Dy and 25% Ti", "family": "dipole layers between amorphous silica and largely crystalline hafnia", "design": {"dopant": "Dy", "codopant": "Ti", "share": 25}, "added_cations_1e14_per_cm2": {"Dy": 5.44, "Ti": 1.81}, "method": "Learned potentials made this structure. NEP89 quenched the two films, and PET-MAD relaxed them, and then, with every mass set to 25 u, melted the middle of the stack at 5000 K, held it at 3200 K for 4.5 ps, cooled it to 1400 K in 9 ps and then to 100 K, and relaxed it. r²SCAN in our DFT code at 500 eV (PAW, Γ point, dipole correction) then relaxed it for up to 12 steps, towards 0.12 eV/Å. Atoms tagged 0 stayed where the potentials put them, and those tagged 2 moved as one body. The undoped stacks' and crystalline oxides' values were calculated beforehand in our DFT code, with the same PAW files. A threshold shift is the vacuum step of a blank, which is the same stack with a layer of HfO₂, less this stack's. The learned potential is poor for open 4f shells, so it melted Y in place of Dy, and only the DFT relaxation tells the two apart. There Dy is trivalent, with its 4f electrons held in the core, so their levels are left out of the gap.", "check_against_measurements": "This method missed its check: for six elements, differences between mean shifts were 0.32 V off, where 0.25 was allowed and predicting no change gives 0.44. That supports a large change's direction, and not its size. The other quantities are unchecked. Measured with Dy alone, in other stacks: about −0.25 V from a 1 nm cap, of which an unknown share reached the interface (Van Elshocht et al., Journal of Vacuum Science and Technology B 27, 209, 2009). Measured with Ti alone, in other stacks: about +0.25 V for 1 nm of its oxide (Maeng et al., Applied Physics Letters 96, 082905, 2010).", "limits": "There is no silicon channel, gate metal or fixed charge, and the layer was put at the interface by hand. The potentials have no explicit long-range electrostatics. PET-MAD's energies favour large dipoles more than r²SCAN's do, so it probably exaggerates differences between layers. The slab's free faces can set its gap. The melt's height is fixed by an assumed volume for each oxide, which the added thickness mostly repeats.", "note": "This is one small glass. Its step scatters from glass to glass by 0.6 to 1.2 V, depending on the layer, so only the mean of many is a prediction. A state's shares are as our DFT code divides it among the atoms, and another division would give other shares.", "caution": "Some of these results are doubtful; see the notes after them.", "zero_of_the_shifts": "The blank only adds HfO₂ to HfO₂, which should shift nothing, yet its vacuum step lies 0.26 ± 0.05 V from that of the stack with no layer, for an unknown cause. So the zero of these shifts is unsure by about that much, and those from the blank were mostly more negative than the measured ones. This layer's mean shift is negative from the blank and positive from the stack with no layer, so the calculation doesn't show which way it moves a threshold.", "threshold_shift_of_all_cells_V": {"mean": -0.188, "standard_error": 0.069, "cells": 127, "mean_from_the_stack_with_no_layer": 0.077}, "r2SCAN": {"vacuum_step_hafnia_less_silica_eV": -1.299, "slab_gap_eV": 3.433, "highest_filled_state_shares": {"O": 0.95, "Si": 0.0, "Hf": 0.05, "Ti": 0.0, "Dy": 0.0}, "lowest_empty_state_shares": {"O": 0.23, "Si": 0.01, "Hf": 0.02, "Ti": 0.73, "Dy": 0.01}, "threshold_shift_V": -0.194, "largest_force_left_eV_per_angstrom": 0.222, "dopants": {"Dy": {"effective_coordination_number": 5.23, "oxygen_bond_angstrom": 2.247, "share_of_its_oxygens_on_Si": 0.3, "share_of_its_oxygens_on_Hf": 0.61}, "Ti": {"effective_coordination_number": 4.4, "oxygen_bond_angstrom": 1.882, "share_of_its_oxygens_on_Si": 0.4, "share_of_its_oxygens_on_Hf": 0.5}}, "Si_O_Si_bridges": 42, "oxygens_on_one_Si": 12, "O_O_bonds": 0}, "HSE06_on_that_structure": {"vacuum_step_hafnia_less_silica_eV": -1.399, "slab_gap_eV": 4.748}, "structure_from_the_learned_potentials": {"cell_angstrom": [10.5, 10.5, 29.0], "elements": "O Si Si O O Si Si O O Si O O Si O O O O O Si O O O O O O O O O Si O O Si O O O Si Si O O O Si O O O Si O O Si O O Si Si Si O Si O O O O Si O O Si Si Si O Si Si O O O O Hf Hf O Hf Hf O O O Hf Hf O O O O O O O O O O Hf O O O Hf Hf Hf O O O O O O Hf O Hf O O O O O O O O O Hf Hf Hf O O O Hf O O O Hf O O Hf Hf Hf O O Hf O O Hf O O Hf O Hf Ti O O O O O O Dy Dy O O O Ti Dy Dy O O O Dy O Dy", "tags": "100010111110100100110000101010101110111100001000010111000110101000100110121112112212122212122221121221112221121211222221211111121211212222111122111111111111111111111", "positions_angstrom": [[10.381, 0.232, 9.749], [2.773, 7.508, 6.037], [5.548, 6.995, 6.841], [3.584, 1.217, 7.782], [1.287, 4.573, 11.179], [3.217, 6.475, 8.548], [10.42, 4.264, 10.292], [1.257, 4.732, 13.809], [4.78, 0.041, 9.974], [4.979, 8.912, 12.657], [7.521, 2.579, 9.234], [2.497, 7.604, 7.637], [0.783, 1.382, 10.476], [8.548, 8.969, 5.879], [0.393, 4.509, 6.616], [9.692, 8.814, 12.506], [6.854, 7.806, 7.353], [10.115, 5.268, 8.979], [3.817, 1.233, 9.376], [3.882, 8.323, 11.67], [9.142, 8.653, 8.45], [6.147, 5.694, 6.08], [2.276, 0.732, 5.65], [8.913, 0.657, 7.417], [0.18, 2.75, 9.788], [10.33, 0.14, 5.272], [0.692, 1.368, 12.087], [8.212, 4.478, 7.323], [9.195, 8.705, 14.061], [4.796, 1.503, 5.5], [9.141, 4.232, 11.356], [2.027, 4.667, 6.57], [2.854, 6.678, 10.067], [9.144, 10.213, 14.628], [4.682, 2.53, 9.824], [0.05, 9.358, 8.87], [6.05, 3.373, 9.413], [2.366, 1.188, 10.078], [6.322, 1.387, 11.843], [9.783, 6.563, 11.407], [6.69, 4.342, 6.78], [7.545, 0.778, 5.156], [4.416, 7.71, 5.885], [2.776, 3.269, 6.16], [6.21, 0.173, 10.765], [5.593, 3.934, 7.923], [2.401, 5.958, 5.602], [9.656, 5.201, 7.432], [9.346, 6.672, 6.821], [5.968, 5.038, 14.18], [8.824, 0.057, 5.884], [2.221, 4.476, 12.517], [0.136, 7.904, 11.528], [0.607, 8.387, 10.061], [1.202, 10.078, 5.977], [2.55, 5.073, 8.058], [4.798, 6.534, 8.202], [7.275, 6.288, 12.065], [3.098, 3.14, 12.831], [6.364, 1.635, 5.913], [6.169, 4.302, 10.696], [6.475, 1.238, 7.495], [8.749, 5.584, 12.166], [3.366, 1.736, 6.267], [7.773, 1.135, 8.479], [0.888, 9.844, 7.568], [2.92, 7.049, 11.607], [8.456, 7.984, 7.145], [6.737, 3.186, 5.668], [3.346, 5.682, 12.395], [7.426, 0.074, 9.683], [1.851, 8.677, 5.384], [4.434, 3.757, 19.609], [4.62, 2.23, 23.418], [6.405, 9.734, 20.186], [8.258, 3.426, 19.705], [6.324, 8.519, 16.438], [2.869, 1.082, 23.842], [5.953, 10.407, 15.656], [2.932, 7.797, 18.93], [2.867, 10.148, 22.315], [6.372, 10.146, 22.313], [9.97, 4.586, 20.2], [4.62, 3.483, 21.836], [1.515, 7.51, 12.286], [6.372, 8.774, 23.783], [9.87, 8.772, 23.794], [8.131, 8.735, 21.832], [2.101, 9.863, 14.757], [2.868, 6.334, 23.843], [4.936, 2.588, 17.969], [4.62, 0.759, 22.027], [9.867, 4.893, 22.319], [8.119, 6.011, 22.023], [6.371, 1.081, 23.841], [4.634, 0.027, 18.126], [0.372, 5.843, 15.154], [4.619, 7.481, 23.415], [3.521, 6.847, 17.381], [1.112, 8.735, 21.832], [8.122, 3.485, 21.834], [7.197, 1.79, 19.356], [7.377, 9.717, 17.69], [6.858, 6.492, 16.35], [1.119, 0.762, 22.026], [2.866, 4.894, 22.321], [4.618, 6.008, 22.028], [1.16, 3.464, 19.726], [2.736, 4.773, 20.115], [6.371, 3.523, 23.789], [2.945, 2.285, 19.708], [8.122, 0.762, 22.023], [7.902, 7.107, 19.351], [6.855, 2.658, 14.131], [1.118, 3.484, 21.839], [2.865, 8.774, 23.783], [6.369, 6.333, 23.842], [8.122, 2.229, 23.417], [6.369, 4.895, 22.318], [10.104, 2.638, 16.962], [4.621, 8.733, 21.832], [5.481, 7.775, 18.218], [6.344, 4.607, 20.1], [6.471, 1.155, 17.686], [5.308, 7.72, 13.693], [9.797, 10.023, 20.275], [1.701, 10.475, 17.779], [8.121, 7.481, 23.414], [8.841, 5.543, 13.831], [9.865, 3.521, 23.793], [8.277, 9.029, 19.459], [3.054, 1.427, 17.847], [1.116, 7.482, 23.416], [8.048, 2.068, 16.61], [9.866, 6.329, 23.844], [9.87, 10.143, 22.317], [9.869, 1.078, 23.844], [1.117, 6.01, 22.028], [4.565, 9.132, 19.632], [7.814, 4.385, 17.948], [4.223, 8.373, 16.124], [6.653, 5.966, 18.418], [2.869, 3.524, 23.794], [1.119, 2.228, 23.421], [3.827, 10.078, 15.266], [0.397, 1.474, 15.631], [10.269, 7.814, 14.924], [7.68, 8.209, 14.45], [2.947, 10.08, 20.252], [9.829, 4.401, 16.06], [4.49, 10.226, 13.494], [0.29, 9.74, 16.261], [1.765, 1.483, 13.92], [9.907, 2.392, 18.973], [6.308, 9.391, 11.829], [4.596, 5.306, 18.154], [6.739, 6.575, 13.77], [1.112, 9.112, 19.493], [5.467, 3.432, 12.511], [3.449, 1.3, 15.778], [1.536, 3.053, 17.703], [1.858, 6.309, 16.376], [7.129, 0.628, 13.912], [9.948, 8.765, 18.033], [7.543, 4.144, 15.583]]}, "structure_after_r2SCAN": {"cell_angstrom": [10.5, 10.5, 29.0], "elements": "O Si Si O O Si Si O O Si O O Si O O O O O Si O O O O O O O O O Si O O Si O O O Si Si O O O Si O O O Si O O Si O O Si Si Si O Si O O O O Si O O Si Si Si O Si Si O O O O Hf Hf O Hf Hf O O O Hf Hf O O O O O O O O O O Hf O O O Hf Hf Hf O O O O O O Hf O Hf O O O O O O O O O Hf Hf Hf O O O Hf O O O Hf O O Hf Hf Hf O O Hf O O Hf O O Hf O Hf Ti O O O O O O Dy Dy O O O Ti Dy Dy O O O Dy O Dy", "tags": "100010111110100100110000101010101110111100001000010111000110101000100110121112112212122212122221121221112221121211222221211111121211212222111122111111111111111111111", "positions_angstrom": [[10.369, 0.212, 9.75], [2.773, 7.508, 6.037], [5.548, 6.995, 6.841], [3.584, 1.217, 7.782], [1.427, 4.469, 11.044], [3.217, 6.475, 8.548], [10.503, 4.243, 10.232], [1.439, 4.904, 13.637], [4.8, 0.089, 9.978], [5.1, 8.999, 12.609], [7.521, 2.58, 9.228], [2.497, 7.604, 7.637], [0.775, 1.401, 10.393], [8.548, 8.969, 5.879], [0.393, 4.509, 6.616], [9.919, 8.892, 12.259], [6.854, 7.806, 7.353], [10.115, 5.268, 8.979], [3.827, 1.271, 9.372], [4.337, 8.127, 11.504], [9.142, 8.653, 8.45], [6.147, 5.694, 6.08], [2.276, 0.732, 5.65], [8.913, 0.657, 7.417], [0.182, 2.741, 9.652], [10.33, 0.14, 5.272], [0.657, 1.446, 11.984], [8.212, 4.478, 7.323], [9.449, 8.826, 13.812], [4.796, 1.503, 5.5], [9.26, 4.258, 11.328], [2.027, 4.667, 6.57], [2.842, 6.67, 10.052], [9.474, 10.348, 14.332], [4.672, 2.582, 9.811], [0.05, 9.358, 8.87], [6.061, 3.399, 9.412], [2.373, 1.192, 10.064], [6.402, 1.538, 11.71], [10.178, 6.5, 11.509], [6.69, 4.342, 6.78], [7.545, 0.778, 5.156], [4.416, 7.71, 5.885], [2.776, 3.269, 6.16], [6.242, 0.261, 10.73], [5.593, 3.934, 7.923], [2.401, 5.958, 5.602], [9.656, 5.201, 7.432], [9.346, 6.672, 6.821], [6.138, 5.139, 14.017], [8.824, 0.057, 5.884], [2.357, 4.474, 12.378], [0.42, 7.914, 11.442], [0.74, 8.352, 9.933], [1.202, 10.078, 5.977], [2.55, 5.073, 8.058], [4.798, 6.534, 8.202], [7.547, 6.44, 11.972], [3.221, 3.141, 12.709], [6.364, 1.635, 5.913], [6.209, 4.378, 10.651], [6.475, 1.238, 7.495], [8.954, 5.642, 12.121], [3.366, 1.736, 6.267], [7.773, 1.135, 8.479], [0.888, 9.844, 7.568], [3.172, 7.053, 11.548], [8.456, 7.984, 7.145], [6.737, 3.186, 5.668], [3.528, 5.64, 12.271], [7.45, 0.068, 9.659], [1.851, 8.677, 5.384], [4.862, 4.107, 19.171], [5.044, 2.774, 22.911], [6.8, 10.307, 19.55], [8.712, 3.902, 19.263], [6.574, 8.764, 15.972], [3.293, 1.626, 23.336], [6.119, 10.46, 14.992], [3.3, 8.148, 18.642], [3.291, 10.691, 21.808], [6.797, 10.69, 21.806], [10.4, 5.141, 19.697], [5.044, 4.027, 21.33], [1.841, 7.714, 12.216], [6.796, 9.317, 23.276], [10.294, 9.316, 23.288], [8.555, 9.279, 21.325], [2.284, 9.88, 14.731], [3.292, 6.878, 23.337], [5.308, 2.744, 17.696], [5.044, 1.302, 21.521], [10.292, 5.436, 21.812], [8.544, 6.555, 21.517], [6.795, 1.625, 23.334], [4.981, 0.184, 17.536], [0.64, 5.995, 15.013], [5.044, 8.024, 22.908], [3.791, 7.057, 17.129], [1.536, 9.278, 21.325], [8.546, 4.029, 21.328], [7.513, 2.33, 19.186], [7.776, 9.933, 17.16], [7.131, 6.738, 15.897], [1.543, 1.306, 21.519], [3.291, 5.438, 21.815], [5.043, 6.552, 21.522], [1.578, 3.992, 19.234], [3.185, 5.275, 19.591], [6.796, 4.066, 23.283], [3.283, 2.758, 19.384], [8.546, 1.305, 21.516], [8.239, 7.434, 18.963], [7.136, 2.776, 13.94], [1.543, 4.027, 21.332], [3.29, 9.318, 23.276], [6.794, 6.877, 23.335], [8.546, 2.772, 22.91], [6.794, 5.439, 21.812], [10.565, 2.734, 16.656], [5.045, 9.277, 21.325], [5.817, 8.042, 17.866], [6.725, 5.091, 19.671], [6.895, 1.366, 17.653], [5.545, 7.925, 13.733], [10.166, 10.477, 19.767], [1.762, 10.957, 17.488], [8.546, 8.024, 22.908], [8.987, 5.585, 13.775], [10.29, 4.064, 23.286], [8.707, 9.321, 18.986], [3.387, 1.616, 17.676], [1.54, 8.025, 22.909], [8.416, 2.208, 16.49], [10.291, 6.873, 23.337], [10.294, 10.686, 21.81], [10.294, 1.621, 23.337], [1.542, 6.553, 21.521], [4.952, 9.443, 19.166], [8.133, 4.732, 17.526], [4.421, 8.53, 15.903], [7.001, 6.317, 17.988], [3.294, 4.067, 23.287], [1.543, 2.772, 22.914], [4.047, 10.249, 15.11], [0.679, 1.623, 15.203], [10.483, 7.921, 14.698], [7.935, 8.404, 14.164], [3.395, 10.622, 19.648], [10.178, 4.5, 15.873], [4.214, 10.242, 13.171], [0.504, 9.938, 15.951], [2.064, 1.362, 13.577], [10.333, 2.809, 18.696], [6.442, 9.582, 11.877], [5.01, 5.528, 17.66], [6.94, 6.681, 13.693], [1.488, 9.469, 19.093], [5.567, 3.539, 12.493], [3.65, 1.455, 15.551], [1.955, 3.31, 17.295], [2.116, 6.47, 16.223], [7.539, 0.792, 13.576], [10.334, 8.874, 17.755], [7.872, 4.243, 15.334]]}, "notes_on_the_results": {"known_limit": "Where our DFT code holds a lanthanide's 4f shell in the core, it uses pslibrary's PAW files with an added f projector. That projector was set by agreement with VASP, so a repeat in VASP isn't wholly independent. "}, "run_times": ["melt and quench of 2 cells with the learned potential PET-MAD, 64 runs (165 atoms): 1,990 to 5,839 s each on 4 vCPUs (AMD EPYC, Intel Xeon).", "r²SCAN relaxation in our DFT code, 128 runs (165 atoms): 114 to 1,464 s each on 16 vCPUs (AMD EPYC, Intel Xeon).", "HSE06 single point in our DFT code, 4 runs (165 atoms): 517 to 882 s each on 16 vCPUs (AMD EPYC)."]}